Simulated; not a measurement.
{"series": "Guests put into the same voids of amorphous Ta₃₆Si₁₄N₅₀, in which only the guest changes", "guest": "Cu", "host": "amorphous Ta₃₆Si₁₄N₅₀", "what": "One extra Cu atom, put in turn into each cell's roomiest void and the roomiest that lies 4.5 Å or more from that, and the lowest way that was found out of the place in which it comes to rest. That can be the site of a host atom, which it has pushed away. These are single hops, often uphill or with neighbours moving too, and not a path across the film.", "method": "Plane-wave PAW DFT in our DFT code, in neutral cells at the host's own lattice, with a Gaussian smearing of 0.1 eV and no vibrational terms. r²SCAN relaxed the atoms to about 0.025 eV/Å, and ran climbing-image elastic bands to 0.06, at the one k-point (¼, ¼, ¼) and without the program's default test that a top has only one unstable direction. Its energies are single points with a search for lower electronic states, on a shifted 2×2×2 mesh, with a smooth cutoff centred on 510 eV, and are extrapolated to no smearing. PBEsol and RPBE have the same structures, scaled to the host's volume in that functional, with no relaxation or search of their own, so a very low barrier can come out negative. They start from r²SCAN's state, or for a foreign guest from V to Ni afresh, with a moment on it.", "search": "The learned potential PET-MAD-S 1.6 let the guest fall, up to six times, to any lower state that it found within 2 Å or behind a barrier under 0.3 eV. It then pulled it in up to 16 directions until it rested in a well 2 Å or more away, and relaxed up to six of those paths. r²SCAN ran up to four of the lowest. From r²SCAN's start, the learned potential PET-MAD then made bands to up to 32 points around the guest, and r²SCAN ran up to three of the lowest. Where r²SCAN met a lower start, both searches proposed again from there, for up to six rounds in all. r²SCAN's lowest band from the last start that moves the guest 1.8 Å or more is given, with any that ends in a well preferred.", "definitions": "The solution energy is the cell's with the guest, less the host's and that of an atom of the guest's element. Where the host relaxed to a lower state once the guest was taken out, that state is the reference (host_settled_by_eV). The barrier is the path's top over its start, and the top over the element is the sum of those two. Any settling of the glass along the path counts in its top and end. Where the guest's resting place includes the chief moves of a still lower state, which the same cell reached once a guest was taken out in another run, that one is the reference (host_settled_in_another_run_by_eV). An element's reference is its crystal, relaxed in each functional: face-centred cubic Cu. A rate is (kT/h) exp(−barrier/kT), with that prefactor assumed, for a guest that is already at the start. It ignores the hop back, and so is no rate of diffusion. Neighbours lie within 0.45 Å of the sum of the two covalent radii. Charges and volumes are Bader's, and are null where the program warned of unstable basins at or beside the guest, and for Be, whose charges proved erratic. Moments are Hirshfeld's, and in a host that is otherwise no magnet a small one on the cell alone may be an artefact. atoms_near lists those within 3.6 Å of the guest, by their x, y and z from it in Å. band is at the one k-point, and gives each image's distance of the guest from its start in Å, and its energy in eV. Of the other bands, an unfinished one was usually stopped as too high, so its top is no saddle, and one to no well ends under 0.05 eV below its top. band's_warnings are the program's own codes. estimated_change_at_a_relaxed_volume_eV comes from the pressures and the bulk modulus, and isn't included in any value.", "lab_check": "This missed its check. It rests on three loose measurements of Cu's activation energy, with a mark of 25% on average. The last probably includes the energy of solution, and our mean top over the element is 58% under it. We found no value that we could use for amorphous Ta–N, Ta–Si–N, Ti–Si–N, W–N or a carbide. In 32 scored cases in metallic glasses the same barrier was on average 53% off, and too low in all. So these single hops' barriers and rates shouldn't be taken for those of long-range diffusion. No solution energy was checked.", "known_errors": "Sites differ, so in nitrides and carbides a case's mean solution energy has a standard error of about 0.24 eV (34% of its typical size), and its mean barrier one of 0.23 eV (18%). In other hosts those are 0.16 eV (26%) and 0.18 eV (16%). A missed path leaves a barrier too high, and a missed site leaves a solution energy too high and usually its barrier too low. A settling of the glass that no run exposed counts as binding, and leaves a solution energy too low. The later rounds of the search lowered the first round's top by over 0.1 eV in 161 of 791 voids. In 5% of hops the motion across the top is chiefly the host's, so the barrier of the guest's own step may differ. In 15 cases, a search twice as hard from another seed moved 90 solution energies by a mean of 0.24 eV (31% of their mean size): 22 down and 14 up by over 0.1 eV, and at worst by 2.0. It moved 88 barriers by a mean of 0.29 eV (22% of their mean size): 22 down and 24 up by over 0.1 eV, and at worst by 2.5. It moved those 15 cases' mean barriers by a mean of 0.16 eV (12% of their mean size). Going from the one k-point to the mesh moved 1309 barriers of voids and vacancies by a mean of 0.05 eV (5% of their mean size), and a 3×3×3 mesh then moved 16 voids' barriers by a mean of 0.02 eV (1% of their mean size). VASP's r²SCAN, on the same structures, differed from 23 barriers by a mean of 0.005 eV (0.5% of their mean size). The test of a top's order left 13 voids' barriers unchanged, 12 of them in metallic glasses. Three more, in trial cells of nitrides, gave no comparison, as the repeat found a lower start. No larger cell was tried.", "the_host": {"cells": "3 periodic cells with no surface, chosen from four or five for a low energy and no strong Bragg peak, though so small a cell can be partly ordered or demixed. Learned potentials quenched them from the melt (NEP89, under 1 GPa, at about 500 K/ps; PET-MAD-S 1.6 at about 200 K/ps), with springs to keep hot anions from pairing. The learned PET-MAD-S 1.6 annealed each briefly and kept whichever of 320 or more local disturbances, swaps of unlike atoms among them, lowered it, and r²SCAN relaxed it to about zero stress. Such a glass can still settle further, and a deposited film can be more porous, less pure or crystalline.", "atoms_in_a_cell": {"N": 56, "Si": 16, "Ta": 40}, "in_r²SCAN_without_spin": {"density_g_cm3": 10.23, "one_cell's_rough_bulk_modulus_GPa": 190, "states_at_the_Fermi_level_per_eV_and_atom": 0.2}}, "over_the_voids": {"solution_energy_eV": {"count": 6, "mean": {"RPBE": 0.88}, "r²SCAN's_range": [0.31, 1.48], "r²SCAN's_standard_error": 0.16, "methods'_agreement_beyond_0.05_eV": {"on_each_member's_sign": {"agree": 6, "disagree": 0}, "on_each_pair's_order": {"agree": 12, "disagree": 2, "too_close_to_tell": 1}}}, "barrier_eV": {"count": 6, "mean": {"r²SCAN": 1.03, "PBEsol": 0.95, "RPBE": 0.89}, "r²SCAN's_range": [1.49], "r²SCAN's_standard_error": 0.2, "methods'_agreement_beyond_0.05_eV": {"on_each_member's_sign": {"agree": 6, "disagree": 0}, "on_each_pair's_order": {"agree": 12, "disagree": 1, "too_close_to_tell": 2}}}, "top_over_the_element_eV": {"count": 6, "mean": {"r²SCAN": 1.79, "PBEsol": 1.5, "RPBE": 1.77}, "r²SCAN's_range": [2.66], "r²SCAN's_standard_error": 0.28, "methods'_agreement_beyond_0.05_eV": {"on_each_member's_sign": {"agree": 6, "disagree": 0}, "on_each_pair's_order": {"agree": 13, "disagree": 0, "too_close_to_tell": 2}}}}, "voids": [{"cell": 1, "doubts": ["Some of these results are doubtful; see the notes after them."], "solution_energy_eV": {"r²SCAN": 0.72, "PBEsol": 0.5, "RPBE": 0.87}, "barrier_eV": {"r²SCAN": 1.04, "PBEsol": 0.97, "RPBE": 0.95}, "top_over_the_element_eV": {"r²SCAN": 1.76, "PBEsol": 1.47, "RPBE": 1.83}, "end_over_start_eV": {"r²SCAN": 0.33, "PBEsol": 0.22, "RPBE": 0.2}, "barrier_in_VASP_on_the_same_structures_eV": {"r²SCAN": 1.04}, "log10_of_the_hop's_rate_per_s": {"100 °C": {"r²SCAN": -1.1, "PBEsol": -0.2, "RPBE": 0.0, "spread": 1.1}, "400 °C": {"r²SCAN": 5.4, "PBEsol": 5.9, "RPBE": 6.0, "spread": 0.6}}, "in_r²SCAN": {"start's_distance_from_the_void_Å": 0.5, "at_the_start": {"neighbours": {"N": {"count": 2, "shortest_Å": 1.93, "mean_Å": 1.97}, "Si": {"count": 1, "shortest_Å": 2.69, "mean_Å": 2.69}, "Ta": {"count": 6, "shortest_Å": 2.72, "mean_Å": 3.06}}, "charge_e": 0.42, "volume_Å³": 12.9, "moment_μB": 0.0, "atoms_near": "N -0.12 0.54 1.85; N 0.61 -0.20 -1.90; Si 1.49 -1.70 -1.46; Ta 1.23 2.01 1.36; N -1.99 -1.17 -1.47; Ta -0.47 1.80 -2.04; Ta -2.70 0.45 -0.40; N 0.49 -2.77 -0.47; N -0.11 2.92 -0.03; Si -1.74 0.91 2.22; N 2.40 1.86 -0.42; N 2.90 -0.84 -0.88; N -2.62 -0.51 1.83; Ta 3.24 0.26 0.71; Ta 1.37 -0.37 3.02; N -2.47 2.04 1.07; Ta 2.53 0.89 -2.18; Ta -1.05 -0.78 -3.24"}, "host_atoms_displaced_over_1_Å_at_the_start": {}, "rise_in_the_cell's_pressure_on_insertion_GPa": -0.31, "estimated_change_at_a_relaxed_volume_eV": {"solution_energy": 0.01, "barrier": 0.0}, "at_the_top": {"neighbours": {"N": {"count": 2, "shortest_Å": 1.94, "mean_Å": 1.95}, "Si": {"count": 2, "shortest_Å": 2.7, "mean_Å": 2.78}, "Ta": {"count": 4, "shortest_Å": 2.71, "mean_Å": 3.2}}, "charge_e": 0.56, "volume_Å³": 13.3, "moment_μB": 0.0, "cell's_moment_μB": 0.4, "atoms_near": "N -0.25 1.63 1.02; N 0.39 -1.51 -1.18; N -0.88 -1.37 2.09; Si 1.29 -0.49 -2.32; Ta 1.35 0.80 2.22; Si -2.35 -0.96 1.32; N 2.71 -0.10 1.15; N -2.79 0.66 0.98; N 0.45 0.98 -2.91; Si -1.87 2.06 1.37; N -2.13 -0.01 -2.29; Si 1.15 -2.96 -0.53; N 2.69 0.38 -1.79; Ta 1.04 3.09 0.47; Ta 3.13 1.27 -0.16; N -2.92 -1.77 -0.15; Ta -1.81 -1.91 -2.18; Ta -2.83 1.60 -1.24"}, "moving_most_across_the_top": "Ta, 5.0 Å from the guest", "at_the_end": {"neighbours": {"N": {"count": 3, "shortest_Å": 1.99, "mean_Å": 2.03}, "Si": {"count": 1, "shortest_Å": 2.63, "mean_Å": 2.63}, "Ta": {"count": 3, "shortest_Å": 2.58, "mean_Å": 3.1}}, "charge_e": 0.64, "volume_Å³": 13.0, "moment_μB": 0.0}, "jump_Å": 2.71, "neighbours_left_behind": 7, "other_atoms_that_moved_over_1_Å": ["Ta 1.5"], "band": [[0.0, 0.0], [1.0, 0.18], [1.4, 0.16], [1.4, 1.06], [1.5, 0.56], [2.0, 0.53], [2.7, 0.35]], "other_bands'_tops_eV": ["2.06", "3.15 (unfinished)"], "proposed_paths_that_gave_no_band": 2, "moved_with_spin": false, "rise_in_the_cell's_pressure_from_start_to_top_GPa": -0.12}, "notes_on_the_results": {"doubts": ["The motion across the top is chiefly that of other atoms, so the barrier of the hopping atom's own step may differ."]}}, {"cell": 1, "doubts": ["Some of these results are doubtful; see the notes after them."], "solution_energy_eV": {"r²SCAN": 0.69, "PBEsol": 0.46, "RPBE": 0.89}, "barrier_eV": {"r²SCAN": 1.03, "PBEsol": 0.94, "RPBE": 0.9}, "top_over_the_element_eV": {"r²SCAN": 1.71, "PBEsol": 1.4, "RPBE": 1.79}, "end_over_start_eV": {"r²SCAN": 1.03, "PBEsol": 0.96, "RPBE": 0.89}, "log10_of_the_hop's_rate_per_s": {"100 °C": {"r²SCAN": -1.0, "PBEsol": 0.2, "RPBE": 0.7, "spread": 1.7}, "400 °C": {"r²SCAN": 5.5, "PBEsol": 6.1, "RPBE": 6.4, "spread": 0.9}}, "in_r²SCAN": {"start's_distance_from_the_void_Å": 1.0, "at_the_start": {"neighbours": {"N": {"count": 3, "shortest_Å": 1.89, "mean_Å": 2.07}, "Si": {"count": 2, "shortest_Å": 2.56, "mean_Å": 2.68}, "Ta": {"count": 6, "shortest_Å": 2.64, "mean_Å": 2.95}}, "charge_e": 0.4, "volume_Å³": 12.0, "moment_μB": 0.0, "cell's_moment_μB": 0.3, "atoms_near": "N -1.83 0.41 0.27; N 1.96 0.35 0.42; N 0.65 -0.83 -2.03; Si 0.24 0.95 -2.36; Ta 1.13 2.39 -0.15; Ta -1.27 1.53 1.84; Si 2.14 -1.00 1.50; Ta -0.58 -1.44 2.54; Ta -1.82 2.11 -1.10; Ta 2.63 -0.08 -1.58; N 1.40 -2.53 1.14; N 1.23 -0.48 2.89; N -2.45 -1.35 -1.58; N 0.33 2.70 1.79; Si -3.25 -0.38 -0.35; Ta -0.84 -2.13 -2.39; N -1.85 -0.09 3.01; N -0.20 3.25 -1.54"}, "host_atoms_displaced_over_1_Å_at_the_start": {}, "rise_in_the_cell's_pressure_on_insertion_GPa": 0.05, "estimated_change_at_a_relaxed_volume_eV": {"solution_energy": 0.0, "barrier": -0.01}, "at_the_top": {"neighbours": {"N": {"count": 3, "shortest_Å": 1.89, "mean_Å": 2.03}, "Si": {"count": 1, "shortest_Å": 2.57, "mean_Å": 2.57}, "Ta": {"count": 5, "shortest_Å": 2.64, "mean_Å": 2.89}}, "charge_e": 0.58, "volume_Å³": 11.4, "moment_μB": 0.0, "atoms_near": "N -0.02 0.78 -1.72; N 0.46 -0.63 1.73; N -0.48 -2.01 -1.04; N 2.36 -0.49 -0.75; Si 1.43 0.81 1.98; Ta -1.54 -0.61 -2.05; N 1.42 2.10 0.83; Ta -0.53 -2.46 1.09; Ta 2.02 1.52 -1.17; Ta 1.89 -2.40 -0.59; Ta -1.22 0.09 2.91; Si -0.39 2.54 -1.89; N -2.41 2.00 0.68; N -2.28 -1.31 1.87; N -3.10 0.22 -1.19"}, "moving_most_across_the_top": "the guest", "at_the_end": {"neighbours": {"N": {"count": 4, "shortest_Å": 1.96, "mean_Å": 1.99}, "Si": {"count": 1, "shortest_Å": 2.78, "mean_Å": 2.78}, "Ta": {"count": 4, "shortest_Å": 2.59, "mean_Å": 2.66}}, "charge_e": 0.63, "volume_Å³": 10.4, "moment_μB": 0.0}, "jump_Å": 2.41, "neighbours_left_behind": 7, "other_atoms_that_moved_over_1_Å": [], "band": [[0.0, 0.0], [0.1, 0.09], [0.4, 0.21], [0.3, 0.22], [0.7, 0.25], [1.2, 0.83], [1.8, 1.02], [2.4, 0.96]], "other_bands'_tops_eV": ["1.02", "1.57", "1.41 (unfinished)", "1.57 (unfinished)"], "proposed_paths_that_gave_no_band": 1, "moved_with_spin": false, "rise_in_the_cell's_pressure_from_start_to_top_GPa": 0.28}, "notes_on_the_results": {"doubts": ["The end lies under 0.05 eV below the top, on the band or in the single points, so the guest may fall straight back."]}}, {"cell": 2, "doubts": ["Some of these results are doubtful; see the notes after them."], "barrier_eV": {"PBEsol": 0.09}, "end_over_start_eV": {"PBEsol": 0.0, "RPBE": 0.05}, "log10_of_the_hop's_rate_per_s": {"100 °C": {"r²SCAN": 11.5, "PBEsol": 11.6, "RPBE": 11.5, "spread": 0.1}, "400 °C": {"r²SCAN": 12.4, "PBEsol": 12.5, "RPBE": 12.4, "spread": 0.1}}, "host_settled_by_eV": {"r²SCAN": 0.63}, "in_r²SCAN": {"start's_distance_from_the_void_Å": 2.2, "at_the_start": {"neighbours": {"N": {"count": 1, "shortest_Å": 2.03, "mean_Å": 2.03}, "Si": {"count": 2, "shortest_Å": 2.31, "mean_Å": 2.32}, "Ta": {"count": 7, "shortest_Å": 2.58, "mean_Å": 3.04}}, "charge_e": null, "moment_μB": 0.0, "atoms_near": "N -0.16 1.20 1.63; Si -0.32 0.11 -2.28; Si 1.79 0.80 -1.27; Ta 1.30 -2.21 0.35; N 1.34 2.34 -0.56; Ta -1.53 -0.17 2.29; N -0.07 -1.72 2.17; Ta 1.32 -0.06 2.50; N -1.76 -0.86 -2.22; Ta -2.98 -0.54 -0.50; N -2.95 0.52 1.06; Ta 1.50 2.52 1.43; Ta -1.31 -2.98 0.82; Ta 0.07 2.62 -2.21; N -0.22 -3.30 -0.98; N 3.32 0.08 -0.98; N 2.82 -1.42 1.61"}, "host_atoms_displaced_over_1_Å_at_the_start": {"N": 2, "Ta": 1}, "rise_in_the_cell's_pressure_on_insertion_GPa": 0.85, "estimated_change_at_a_relaxed_volume_eV": {"solution_energy": -0.01, "barrier": 0.01}, "at_the_top": {"neighbours": {"N": {"count": 1, "shortest_Å": 1.96, "mean_Å": 1.96}, "Si": {"count": 2, "shortest_Å": 2.35, "mean_Å": 2.47}, "Ta": {"count": 6, "shortest_Å": 2.7, "mean_Å": 3.04}}, "charge_e": null, "moment_μB": 0.0, "atoms_near": "N 0.59 0.35 1.84; Si 0.40 -0.78 -2.18; N -2.20 -0.40 1.20; N 2.15 1.38 -0.35; Si 2.42 -0.27 -0.87; Ta -2.21 -1.51 -0.36; Ta 0.81 1.65 -2.00; Ta -0.78 -1.10 2.43; N -1.01 -1.79 -2.08; N -0.51 2.93 -0.63; Ta 2.22 1.70 1.63; Ta 2.04 -2.64 0.19; N 0.81 -2.52 2.13; Ta -2.37 1.97 -1.57; N -2.89 0.00 -1.90; Ta 2.11 -0.88 2.65"}, "moving_most_across_the_top": "the guest", "at_the_end": {"neighbours": {"N": {"count": 2, "shortest_Å": 2.05, "mean_Å": 2.09}, "Si": {"count": 1, "shortest_Å": 2.67, "mean_Å": 2.67}, "Ta": {"count": 5, "shortest_Å": 2.67, "mean_Å": 2.89}}, "charge_e": null, "moment_μB": 0.0}, "jump_Å": 1.82, "neighbours_left_behind": 4, "other_atoms_that_moved_over_1_Å": [], "band": [[0.0, 0.0], [0.2, 0.07], [0.4, 0.06], [0.6, 0.07], [1.2, 0.2], [1.5, 0.15], [1.8, 0.07]], "other_bands'_tops_eV": ["2.26", "2.26", "3.03 (unfinished)"], "proposed_paths_that_gave_no_band": 1, "moved_with_spin": false, "rise_in_the_cell's_pressure_from_start_to_top_GPa": -0.34}, "notes_on_the_results": {"doubts": ["The host settled by 0.6 eV around this guest, so its cell is no longer quite the one that other guests met."]}}, {"cell": 2, "solution_energy_eV": {"r²SCAN": 1.48, "PBEsol": 1.38, "RPBE": 1.63}, "barrier_eV": {"r²SCAN": 1.18, "PBEsol": 0.9, "RPBE": 0.92}, "top_over_the_element_eV": {"r²SCAN": 2.66, "PBEsol": 2.28, "RPBE": 2.55}, "end_over_start_eV": {"r²SCAN": 1.03, "PBEsol": 0.85, "RPBE": 0.83}, "log10_of_the_hop's_rate_per_s": {"100 °C": {"r²SCAN": -3.0, "PBEsol": 0.8, "RPBE": 0.4, "spread": 3.8}, "400 °C": {"r²SCAN": 4.3, "PBEsol": 6.4, "RPBE": 6.2, "spread": 2.1}}, "host_settled_in_another_run_by_eV": {"r²SCAN": 1.14}, "in_r²SCAN": {"start's_distance_from_the_void_Å": 0.7, "at_the_start": {"neighbours": {"N": {"count": 3, "shortest_Å": 2.1, "mean_Å": 2.15}, "Si": {"count": 1, "shortest_Å": 2.82, "mean_Å": 2.82}, "Ta": {"count": 6, "shortest_Å": 2.71, "mean_Å": 3.01}}, "charge_e": 0.45, "volume_Å³": 11.7, "moment_μB": 0.0, "atoms_near": "N -0.56 1.81 -0.91; N 0.79 0.22 1.99; N -0.69 -1.85 -0.96; N 1.78 -1.89 0.60; Ta -2.47 -0.95 -0.56; Ta -1.21 -0.05 2.44; Si -1.89 2.08 0.19; N 2.12 1.91 0.42; N 1.44 -0.96 -2.34; N -1.25 -2.00 1.73; Ta 2.68 0.16 1.28; N -1.28 2.01 1.80; Si -0.21 -1.42 -2.66; N -1.54 -0.23 -2.65; Ta 0.02 -3.04 0.52; Si -1.09 1.40 -2.53; Ta 1.42 2.55 -1.44; Ta 0.74 2.54 1.99; N -3.18 1.05 -0.29; Ta 2.63 -2.08 -1.23"}, "host_atoms_displaced_over_1_Å_at_the_start": {"N": 2}, "rise_in_the_cell's_pressure_on_insertion_GPa": 0.87, "estimated_change_at_a_relaxed_volume_eV": {"solution_energy": 0.0, "barrier": -0.03}, "at_the_top": {"neighbours": {"N": {"count": 3, "shortest_Å": 1.96, "mean_Å": 2.12}, "Si": {"count": 1, "shortest_Å": 2.33, "mean_Å": 2.33}, "Ta": {"count": 4, "shortest_Å": 2.5, "mean_Å": 2.8}}, "charge_e": 0.35, "volume_Å³": 11.8, "moment_μB": 0.0, "cell's_moment_μB": 0.4, "atoms_near": "N -0.34 -0.94 -1.68; N 0.29 1.83 1.06; N -0.07 -1.97 1.13; Si 2.31 -0.25 -0.20; Ta 1.02 0.34 2.26; Ta 0.77 -2.39 -0.70; Ta -0.28 2.55 -0.83; N 1.15 1.75 -1.96; N -0.94 0.23 2.77; N -2.35 2.02 -0.33; Si -1.98 -1.39 -2.01; N -2.48 -2.00 -0.41; N 2.54 -0.94 1.95; Ta -0.19 0.38 -3.39; N 3.21 1.18 0.28; N -1.42 1.82 -2.71"}, "moving_most_across_the_top": "Si, 2.3 Å from the guest", "at_the_end": {"neighbours": {"N": {"count": 2, "shortest_Å": 1.93, "mean_Å": 1.94}, "Si": {"count": 1, "shortest_Å": 2.17, "mean_Å": 2.17}, "Ta": {"count": 6, "shortest_Å": 2.59, "mean_Å": 2.87}}, "charge_e": 0.09, "volume_Å³": 12.3, "moment_μB": 0.0}, "jump_Å": 3.07, "neighbours_left_behind": 8, "other_atoms_that_moved_over_1_Å": ["Si 1.3"], "band": [[0.0, 0.0], [0.7, 0.21], [1.3, 0.44], [1.7, 0.58], [1.9, 1.21], [2.1, 1.18], [2.6, 1.18], [3.1, 1.07]], "other_bands'_tops_eV": ["3.32", "1.97 (unfinished)", "3.23 (unfinished)", "3.73 (unfinished)"], "moved_with_spin": false, "rise_in_the_cell's_pressure_from_start_to_top_GPa": 0.68}}, {"cell": 3, "solution_energy_eV": {"r²SCAN": 0.79, "PBEsol": 0.5, "RPBE": 0.8}, "barrier_eV": {"r²SCAN": 1.49, "PBEsol": 1.49, "RPBE": 1.26}, "top_over_the_element_eV": {"r²SCAN": 2.28, "PBEsol": 1.99, "RPBE": 2.05}, "end_over_start_eV": {"r²SCAN": 0.71, "PBEsol": 0.88, "RPBE": 0.7}, "log10_of_the_hop's_rate_per_s": {"100 °C": {"r²SCAN": -7.2, "PBEsol": -7.2, "RPBE": -4.1, "spread": 3.1}, "400 °C": {"r²SCAN": 2.0, "PBEsol": 2.0, "RPBE": 3.7, "spread": 1.7}}, "in_r²SCAN": {"start's_distance_from_the_void_Å": 1.3, "at_the_start": {"neighbours": {"N": {"count": 2, "shortest_Å": 1.98, "mean_Å": 2.06}, "Si": {"count": 2, "shortest_Å": 2.25, "mean_Å": 2.33}, "Ta": {"count": 4, "shortest_Å": 2.66, "mean_Å": 3.04}}, "charge_e": 0.1, "volume_Å³": 13.8, "moment_μB": 0.0, "atoms_near": "N 0.27 0.66 -1.85; N 1.37 1.33 0.98; Si -0.72 -1.17 1.78; Si -2.37 0.42 -0.18; Ta -0.80 2.23 -1.20; Ta 1.37 -0.88 -2.52; N -0.17 -2.55 -1.64; N 0.50 -0.68 2.98; Ta -2.07 -1.48 -1.82; Si 0.47 -3.25 -0.07; Ta 0.46 2.62 2.04; N -0.84 3.36 0.58; N 3.06 -0.45 -1.79; Ta 2.40 0.40 2.63"}, "host_atoms_displaced_over_1_Å_at_the_start": {"Ta": 1}, "rise_in_the_cell's_pressure_on_insertion_GPa": 0.4, "estimated_change_at_a_relaxed_volume_eV": {"solution_energy": -0.01, "barrier": -0.08}, "at_the_top": {"neighbours": {"N": {"count": 2, "shortest_Å": 2.23, "mean_Å": 2.3}, "Si": {"count": 3, "shortest_Å": 2.15, "mean_Å": 2.29}, "Ta": {"count": 4, "shortest_Å": 2.49, "mean_Å": 2.99}}, "charge_e": -0.27, "volume_Å³": 14.4, "moment_μB": 0.0, "atoms_near": "Si 0.28 0.79 1.97; N 0.97 -0.83 -1.83; Si 1.63 -1.63 -0.23; N -1.93 -1.07 0.88; Si -1.27 2.02 -0.37; Ta -1.08 0.17 -2.24; Ta -0.19 -2.21 1.53; N 1.28 2.29 -2.02; Ta -1.86 -0.29 2.80; N 3.08 -1.19 0.70; Ta -3.34 0.62 0.14; N 1.66 1.08 2.94; Si 0.46 -2.23 -2.78; N -2.99 -0.24 -1.98"}, "moving_most_across_the_top": "the guest", "at_the_end": {"neighbours": {"N": {"count": 1, "shortest_Å": 1.96, "mean_Å": 1.96}, "Si": {"count": 2, "shortest_Å": 2.2, "mean_Å": 2.22}, "Ta": {"count": 5, "shortest_Å": 2.59, "mean_Å": 2.76}}, "charge_e": -0.37, "volume_Å³": 14.4, "moment_μB": 0.0}, "jump_Å": 2.34, "neighbours_left_behind": 5, "other_atoms_that_moved_over_1_Å": [], "band": [[0.0, 0.0], [0.6, 0.38], [1.4, 1.17], [2.0, 1.46], [2.4, 1.15], [2.4, 1.09], [2.3, 0.74]], "other_bands'_tops_eV": ["1.56", "2.14 (unfinished)", "2.14 (unfinished)", "2.58 (unfinished)"], "moved_with_spin": false, "rise_in_the_cell's_pressure_from_start_to_top_GPa": 1.42}}, {"cell": 3, "solution_energy_eV": {"r²SCAN": 0.31, "PBEsol": 0.11, "RPBE": 0.45}, "barrier_eV": {"r²SCAN": 1.34, "PBEsol": 1.3, "RPBE": 1.2}, "top_over_the_element_eV": {"r²SCAN": 1.65, "PBEsol": 1.41, "RPBE": 1.65}, "end_over_start_eV": {"r²SCAN": 0.87, "PBEsol": 0.88, "RPBE": 0.74}, "log10_of_the_hop's_rate_per_s": {"100 °C": {"r²SCAN": -5.2, "PBEsol": -4.6, "RPBE": -3.3, "spread": 1.9}, "400 °C": {"r²SCAN": 3.1, "PBEsol": 3.4, "RPBE": 4.2, "spread": 1.1}}, "in_r²SCAN": {"start's_distance_from_the_void_Å": 2.0, "at_the_start": {"neighbours": {"N": {"count": 3, "shortest_Å": 1.95, "mean_Å": 2.09}, "Si": {"count": 2, "shortest_Å": 2.37, "mean_Å": 2.46}, "Ta": {"count": 4, "shortest_Å": 2.67, "mean_Å": 2.97}}, "charge_e": 0.35, "volume_Å³": 12.1, "moment_μB": 0.0, "atoms_near": "N -0.17 -1.11 -1.59; N 0.67 -1.32 1.40; N -1.84 0.04 1.36; Si 0.71 2.20 -0.54; Si -0.64 -0.77 2.35; Ta -0.25 0.91 -2.49; Ta -1.97 1.95 -0.27; N 2.39 1.65 0.34; Ta 1.60 -2.51 0.22; N -2.37 0.59 -1.87; Si -2.85 -1.34 0.98; N -0.17 0.64 3.29; N -1.90 -2.73 0.71; Ta 1.34 2.24 2.26; Ta -2.08 -1.47 -2.37; N 3.25 -1.13 0.75; Si 3.31 0.52 1.23"}, "host_atoms_displaced_over_1_Å_at_the_start": {}, "rise_in_the_cell's_pressure_on_insertion_GPa": 0.66, "estimated_change_at_a_relaxed_volume_eV": {"solution_energy": -0.01, "barrier": -0.06}, "at_the_top": {"neighbours": {"N": {"count": 1, "shortest_Å": 1.91, "mean_Å": 1.91}, "Si": {"count": 2, "shortest_Å": 2.1, "mean_Å": 2.16}, "Ta": {"count": 4, "shortest_Å": 2.51, "mean_Å": 2.78}}, "charge_e": -0.27, "volume_Å³": 12.9, "moment_μB": 0.0, "atoms_near": "N 0.06 1.85 -0.49; Si -1.86 -0.76 0.60; Si 0.41 -1.81 1.21; Ta 1.22 1.07 -1.92; Ta 2.00 0.33 1.52; Ta -1.87 1.48 -1.15; N -1.76 0.16 2.04; N 2.64 0.53 -0.46; N -0.63 0.43 -2.62; N 0.98 1.43 2.65; Ta 0.68 -1.82 -2.81; N 1.34 -2.96 -1.22; N -1.19 -2.62 -2.15"}, "moving_most_across_the_top": "the guest", "at_the_end": {"neighbours": {"N": {"count": 2, "shortest_Å": 2.13, "mean_Å": 2.16}, "Si": {"count": 2, "shortest_Å": 2.16, "mean_Å": 2.23}, "Ta": {"count": 5, "shortest_Å": 2.57, "mean_Å": 2.87}}, "charge_e": -0.1, "volume_Å³": 12.4, "moment_μB": 0.0}, "jump_Å": 4.51, "neighbours_left_behind": 9, "other_atoms_that_moved_over_1_Å": [], "band": [[0.0, 0.0], [0.7, 0.55], [1.4, 0.94], [2.1, 1.16], [2.6, 1.29], [3.2, 1.39], [3.7, 1.23], [4.3, 0.99], [4.5, 0.9]], "other_bands'_tops_eV": ["1.39", "3.22 (unfinished)", "6.14 (unfinished)"], "proposed_paths_that_gave_no_band": 1, "moved_with_spin": false, "rise_in_the_cell's_pressure_from_start_to_top_GPa": 0.97}}], "run_times": ["a search for paths on the learned potential PET-MAD-S 1.6 (113 atoms): 4,956 s on 16 vCPUs (AMD EPYC).", "r²SCAN relaxations and elastic bands in our DFT code, for a guest in a void, 14 runs (113 atoms): 29 to 122 s each on one H200.", "searches for saddles and their ends with the learned potential PET-MAD, and not DFT, 7 runs (113 atoms): 957 to 3,604 s each on 16 vCPUs (AMD EPYC, Intel Xeon).", "searches for lower electronic states, and single points in r²SCAN, PBEsol and RPBE, in our DFT code, 10 runs (112 to 113 atoms): 33 to 144 s each on one H200.", "a search for paths on the learned potential PET-MAD-S 1.6 (113 atoms): 2,348 s on 4 vCPUs (AMD EPYC).", "r²SCAN relaxation of an element's crystal in our DFT code (1 atoms): 9 s on 8 vCPUs (AMD EPYC).", "PBEsol relaxation of an element's crystal in our DFT code (1 atoms): 7 s on 8 vCPUs (AMD EPYC).", "RPBE relaxation of an element's crystal in our DFT code (1 atoms): 8 s on 8 vCPUs (AMD EPYC).", "searches for lower electronic states, and single points in r²SCAN, PBEsol and RPBE, in our DFT code (112 atoms): 43 s on one H100."]}